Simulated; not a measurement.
{"title": "HCl splitting its H–Cl bond, from starts over Zr and O, on hydroxylated monoclinic ZrO₂(001), with 7.5 bridging OH per nm²", "sort": "an etchant's dissociation", "process": "chemical etching, by neutral molecules or atoms in a vacuum, with no ions, light or solvent", "equation": "the surface + HCl(g) → Cl (on 1 Zr) + H (on 1 O)", "notation": "A star marks an atom that is bound to the rest of the solid, a dot a dangling bond, and (g) one molecule or atom in the gas.", "surface": "hydroxylated monoclinic ZrO₂(001), with 7.5 bridging OH per nm².", "molecules": ["HCl, hydrogen chloride"], "series": [{"series": "A molecule parts over two of the surface's atoms (the proton's relay: none; the surface: hydroxylated monoclinic ZrO₂(001), with 7.5 bridging OH per nm²; the atoms to which its halves are drawn: Zr and O)", "what_changes": "the etchant", "here": "HCl"}, {"series": "A molecule parts over two of the surface's atoms (the etchant: HCl; the proton's relay: none; the atoms to which its halves are drawn: a cation and O)", "what_changes": "the surface and its site", "here": "hydroxylated monoclinic ZrO₂(001), with 7.5 bridging OH per nm²; Zr and O"}], "method": {"slab": "The slab was cut from the bulk crystal, with 4 trilayers, of which the lowest is held. Water was split on it, at places that were sought with the learned potential PET-MAD and ranked in r²SCAN+rVV10. Its back has the same ending, which is held too. For this record DFT relaxed all but the 36 held atoms of the slab's 120 (Zr₃₂H₁₆O₇₂), in a periodic cell of 10.26 by 10.46 Å at 90° (1.07 nm²) that is 27.5 Å high. The cell's sides and the held atoms' places were set beforehand, with our DFT code, another plane-wave PAW code.", "dft": "Plane-wave PAW DFT in VASP 6.6.1, with a cutoff of 500 eV, the Γ point alone, Gaussian smearing of 0.01 eV and a dipole correction. Each gas is one molecule in a box, at the same cutoff. The PAW datasets are VASP's Cl_h, H_GW, O_GW_new and Zr_sv_GW, whose projectors are applied in real space on slabs. Structures were converged on r²SCAN+rVV10's own forces, to 0.03 eV/Å unless a doubt says otherwise, by our optimiser, in which a learned potential only chooses the next point. Each energy is then a single point from a fresh start, with its total moment held at a whole number. Where a closed shell on a slab had orbitals that polarise easily, or a narrow gap, a start with opposed moments was tried too, and a triplet if that won, if the gap was narrow or, in r²SCAN+rVV10, if one atom had filled and empty levels close together. A molecule with a small gap was tried at other total moments. Other methods began from r²SCAN+rVV10's moments, and on a slab kept an open shell's total. The lowest state is given, and that search can miss a lower one. The values in HSE06-D3(BJ), rev-vdW-DF2 and RPBE are such single points on r²SCAN+rVV10's structures, and not those methods' own minima or saddles. RPBE has no dispersion term, so can put a state that dispersion binds, as it does a large adsorbed molecule, far too high. Short launches in RPBE start each run, seed its spins, and print the charges of r²SCAN+rVV10's orbitals, which they then hold still. Their energies and forces, of which VASP can warn, aren't used. HSE06's exact exchange is on VASP's coarser grid (PRECFOCK = Fast), which by an estimate puts about 1% of such cases off by 0.02 to 0.05 eV, or over 10% of a small value.", "search": "Paths were searched with the potential PET-MAD (PET-MAD-S 1.6, learned from r²SCAN without spin), with D3(BJ) added. From 4 choices of reacting atoms it relaxed 128 poses with the bonds half made, tried to climb from 7 of them to saddles, and drove the bonds from 16 other starts, and found 16 paths, repeats included. The choices were of these sorts: over two bonded atoms; over two atoms that aren't bonded. One of the lowest paths was then tried in DFT. A lower path, or another reaction altogether, may exist. Any barrier between the gas and the path's start wasn't searched for in DFT. Beside those counts, a second search from 26 new starts, with another learned potential, offered DFT one further path.", "zero_point_terms": "They are harmonic, from the vibrations of 12 atoms at and around the reacting bonds, with all the others held. DFT's are from central differences of 0.03 Å, which soften the turning of an X–H, so that a free H₂'s or HF's reads up to about 200i cm⁻¹. "}, "known_errors": ["This sort of step hasn't been checked against measurements. Where 17 saddles from the same search were set against experiments, mostly for small molecules on silicon and metals, r²SCAN+rVV10's energy from the gas was off by 0.38 eV on average (70% of their mean size), and too low in 16. These checks, and any counts of repeated searches, are from calculations in our DFT code, another code. The quickest 26 of 28 steps that were searched afresh in both codes had the same sort of outcome, though in one a search found only a part of the path. Their r²SCAN+rVV10 barriers and other energies differed by a mean 0.018 eV (under 2%), and by at most 0.05 eV but for two reaction energies (0.13 and 0.28 eV), whose searches probably found different products. The other 2 weren't compared.", "In a random 44 steps with a whole barrier, a harder search from another seed moved that by a mean 0.04 eV (3%), and lowered no highest saddle by over 0.05 eV, but in two it found only a barrier 0.3 or 0.5 eV (5 or 48%) higher. Of eight with a partial or stray path, it lowered one by 1.05 eV (75% of those barriers' mean). Of 11 with no barrier, it gave a saddle in one. ", "Energies are electronic ones, extrapolated to no smearing, with no zero-point, thermal or entropy terms and no spin–orbit coupling. They hold for this slab and coverage, and the slab's size wasn't varied for this case."], "reacting_bonds": {"mechanism_searched": "The molecule's Cl is drawn towards Zr, but may end elsewhere. Its H is drawn towards O, but may end elsewhere.", "site_and_mechanism": "over two bonded atoms", "bonds_to_break": ["Cl121–H122"], "pairs_that_the_search_drew_together": ["Zr97–Cl121", "O105–H122"]}, "outcome": "No barrier was found along this path. DFT followed it downhill to the reacted state. It starts 0.25 eV below the reactants apart, with the gas's nearest atom 2.5 Å from one of the surface's.", "values": [{"quantity": "barrier from the path's start to its end", "definition": "No saddle was found, in r²SCAN+rVV10. The other methods didn't test that.", "eV": {"r²SCAN+rVV10": 0.0}}, {"quantity": "reaction energy", "definition": "The energy of the path's end less that of the reactants apart. It's negative where the step releases energy. The product is the minimum in which this path ends, and may not be the lowest.", "eV": {"r²SCAN+rVV10": -1.53, "HSE06-D3(BJ)": -1.57, "rev-vdW-DF2": -1.32, "RPBE": -0.64}, "agreement": "The slab's 3 methods with dispersion agree on the sign, and span 0.25 eV, or 16% of r²SCAN+rVV10's value. RPBE, without dispersion, has the same sign as r²SCAN+rVV10.", "zero_point_term_to_add_eV": {"r²SCAN+rVV10": 0.14}}], "notes": ["A separate search over sites and conformers found no product of this equation alone that lies more than 0.05 eV below this path's."], "states": {"about": "All of these are r²SCAN+rVV10's, unless a key names another method. An atom's number is its place in the cell, and a bonded neighbour is any atom within about 1.3 times the sum of the covalent radii, which at a saddle can be a mere contact. Energies count from the surface before the step, with any arriving gas far away. Stiff vibrations are the harmonic ones above 1300 cm⁻¹, of the atoms around the reacting bonds alone. A slab's gap and edges are those of the whole thin slab at its k-points, surface states and underside included, so they aren't the material's own. Where a molecule has no bound empty level, its LUMO is a state of its box. The dipole is the whole cell's, and is positive where its positive end is on top. Bader's charges are from VASP's smooth valence density, in basins that critic2 found, and in tests lay up to 0.23 e from those of our DFT code (about 6% of Si's, and 10% of H's). ", "in_order": [{"state": "the surface before the step", "is": "a minimum", "stiff_vibrations_per_cm": [3535, 3810], "bonded_neighbours_Å": {"Zr97": "O105 1.96, O92 2.07, O86 2.09, O114 2.16, O102 2.17, O81 2.22", "O105": "Zr97 1.96, Zr93 2.02"}, "bader_charges_e": {"Zr97": 2.64, "O105": -1.24}, "gap_eV": {"r²SCAN+rVV10": 4.39, "HSE06-D3(BJ)": 5.52}, "band_edges_from_the_vacuum_eV": {"r²SCAN+rVV10": {"highest_filled": -7.1, "lowest_empty": -2.71}, "HSE06-D3(BJ)": {"highest_filled": -7.86, "lowest_empty": -2.35}}, "dipole_e_Å": -0.02}, {"state": "the arriving gas", "is": "a molecule of HCl", "lengths_Å": {"Cl121–H122": 1.28}, "stiff_vibrations_per_cm": [2979], "bonded_neighbours_Å": {"Cl121": "H122 1.28", "H122": "Cl121 1.28"}, "bader_charges_e": {"Cl121": -0.3, "H122": 0.3}, "homo_lumo_gap_eV": {"r²SCAN+rVV10": 7.79, "HSE06-D3(BJ)": 8.3}}, {"state": "the path's start", "is": "no minimum, but the point from which DFT's free relaxation began, as the potential's search placed it", "energy_eV": -0.25, "lengths_Å": {"Cl121–H122": 1.29, "Zr97–Cl121": 4.55, "O105–H122": 2.45}}, {"state": "the path's end", "is": "a minimum", "energy_eV": -1.53, "lengths_Å": {"Cl121–H122": 2.28, "Zr97–Cl121": 2.61, "O105–H122": 0.97}, "stiff_vibrations_per_cm": [3601, 3627, 3837], "bonded_neighbours_Å": {"Zr97": "O92 2.06, O86 2.13, O102 2.13, O114 2.16, O105 2.19, O81 2.26, Cl121 2.61", "O105": "H122 0.97, Zr93 2.16, Zr97 2.19", "Cl121": "Zr97 2.61", "H122": "O105 0.97"}, "bader_charges_e": {"Zr97": 2.67, "O105": -1.35, "Cl121": -0.73, "H122": 0.67, "sum over the atoms from the gas": -0.06}, "gap_eV": {"r²SCAN+rVV10": 4.17, "HSE06-D3(BJ)": 5.18}, "dipole_e_Å": -0.2}]}, "structures": {"about": "Positions in Å of the reacting groups and the atoms that hold them, with the vacuum along +z. The minima and saddles are r²SCAN+rVV10's. The slab is periodic in its plane, so two bonded atoms may be printed a cell apart.", "the path's start": "O81 2.77 6.53 14.25; O86 3.22 3.99 14.52; O92 5.08 7.00 15.34; Zr93 1.73 8.02 15.63; Zr97 3.82 5.46 15.88; O102 5.64 4.43 16.44; O105 2.47 6.55 16.83; O114 2.96 3.91 17.11; Cl121 3.56 6.62 20.27; H122 2.82 6.35 19.25", "the path's end": "O81 2.75 6.54 14.34; O86 3.27 4.01 14.56; O92 5.08 6.98 15.27; Zr93 1.65 8.09 15.53; Zr97 3.87 5.48 15.98; O102 5.67 4.38 16.29; O105 2.12 6.46 16.85; O114 2.93 3.87 17.09; Cl121 4.62 6.43 18.29; H122 2.41 6.64 17.76"}, "run_times": ["search for the step's paths with the learned potential PET-MAD and D3(BJ) (122 atoms): 599 s on 16 vCPUs (AMD EPYC).", "starts for a second search with the learned potential PET-MAD and D3(BJ) (122 atoms): 158 s on 8 vCPUs (Intel Xeon).", "searches for saddles and their ends with a learned potential, and not DFT (122 atoms): 12 s on one shared H100.", "single points on a second search's paths with the learned potential PET-MAD and D3(BJ) (122 atoms): 92 s on 4 vCPUs (AMD EPYC).", "r²SCAN+rVV10 relaxation in VASP, with the learned potential PET-MAD choosing the steps, 4 runs (120 to 122 atoms): 400 to 1,090 s each on 32 vCPUs (AMD EPYC, Intel Xeon).", "r²SCAN+rVV10 single point in VASP, after a rough start in RPBE, 6 runs (120 to 122 atoms): 221 to 374 s each on 32 vCPUs (AMD EPYC, Intel Xeon).", "r²SCAN+rVV10 relaxation of a molecule in VASP, with the learned potential PET-MAD choosing the steps (2 atoms): 57 s on 8 vCPUs (AMD EPYC).", "r²SCAN+rVV10 single point of a molecule in VASP, after a rough start in RPBE (2 atoms): 91 s on 8 vCPUs (AMD EPYC).", "r²SCAN+rVV10 search for saddles and their ends in VASP, with the learned potential PET-MAD choosing the steps (122 atoms): 1,472 s on 32 vCPUs (AMD EPYC).", "search for the lowest product with the learned potential PET-MAD and D3(BJ) (122 atoms): 337 s on 16 vCPUs (Intel Xeon).", "rev-vdW-DF2 single point of a molecule in VASP, after a rough start in RPBE (2 atoms): 48 s on 8 vCPUs (AMD EPYC).", "RPBE single point of a molecule in VASP, after a rough start in RPBE (2 atoms): 26 s on 8 vCPUs (AMD EPYC).", "HSE06-D3(BJ) single point of a molecule in VASP, after a rough start in RPBE (2 atoms): 37 s on 8 vCPUs (AMD EPYC).", "rev-vdW-DF2 single point in VASP, after a rough start in RPBE, 2 runs (120 to 122 atoms): 201 to 276 s each on 16 vCPUs (AMD EPYC).", "RPBE single point in VASP, after a rough start in RPBE, 2 runs (120 to 122 atoms): 162 to 244 s each on 16 vCPUs (AMD EPYC, Intel Xeon).", "HSE06-D3(BJ) single point in VASP, after a rough start in RPBE, 2 runs (120 to 122 atoms): 634 to 900 s each on 32 vCPUs (AMD EPYC).", "r²SCAN+rVV10 force constants by finite differences in VASP, 2 runs (120 to 122 atoms): 5,394 to 5,847 s each on 32 vCPUs (AMD EPYC).", "r²SCAN+rVV10 force constants by finite differences in VASP (2 atoms): 359 s on 8 vCPUs (AMD EPYC)."]}